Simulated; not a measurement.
{"formula": "Li2La2Sb2S", "space_group": "I4/mmm", "property": "band gap", "method": {"name": "HSE06, without phonons or spin–orbit coupling, but for the values that name the coupling", "program": "dft", "known_error": "In our tests on 27 semiconductors to which it gave under 1 eV, HSE06 missed the measured gap by 0.2 eV on average."}, "notes": ["The change that spin–orbit coupling makes to the gap is from HSE06 made self-consistent with it.", "In our tests on 16 gaps under 4 eV, HSE06 with the coupling was 0.2 eV narrower than measured on average, and it can be 1 eV narrower in an ionic crystal.", "Coordinates of k are in the reciprocal axes of the conventional cell."], "caution": "Some of these results are doubtful; see the notes after them.", "values": {"band_gap_eV": 0.08, "gap_type": "direct", "valence_top_at": "Γ", "conduction_bottom_at": "Γ", "least_direct_gap_eV": 0.08, "band_gap_with_spin_orbit_eV": 0.0}, "structure": {"cell": {"a": 4.65, "c": 17.472}, "sites": [["Li", "4c", 0, 0.5, 0], ["La", "4e", 0, 0, 0.163], ["Sb", "4e", 0, 0, 0.3537], ["S", "2a", 0, 0, 0]], "relaxed_in": "r²SCAN+rVV10", "starting_structure": "a calculated one from the Alexandria database"}, "ground_state": {"method": "r²SCAN+rVV10", "program": "dft", "energy_above_hull_meV_per_atom": 77, "band_gap_eV": 0.09, "band_gap_with_spin_orbit_eV": 0.0, "magnetic_order": "none"}, "notes_on_the_results": {"notes": ["The conduction bands are as low at the zone-boundary point k = (0, 0, 1), to within 0.01 eV.", "With the coupling, any gap is under 0.05 eV."]}, "run_times": {"this_property": ["HSE06 single point with band energies, 6 runs (7 atoms, 72 k-points): from 10 s (bands at 1 k-point) to 46 s (bands at 3 k-points) on 16 vCPUs (Intel Xeon), summing to 2.1 min.", "HSE06+SOC single point (7 atoms, 72 k-points): 81 s on 16 vCPUs (Intel Xeon).", "Together these used 55 vCPU-minutes."]}}